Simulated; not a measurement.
{"material": "Mo₃Ga on H-terminated diamond(111)", "family": "contacts to diamond", "design": {"semiconductor": "diamond", "face": "(111)", "contact": "Mo3Ga", "termination": "H"}, "name": "Mo₃Ga on H-terminated diamond(111)", "semiconductor": "diamond", "semiconductor_face": "(111)", "contact": "Mo3Ga", "contact_structure": "relaxed from COD 4003990", "contact_space_group": "Pm-3n", "spin": "none, so any magnetic order is left out", "terminating_element": "H", "segregated_element": null, "method": "Periodic cells of alternating semiconductor and contact, each with two interfaces and its own orientation of the contact, which takes the strain. The learned potential PET-MAD chose each cell's endings and arrangement. Our DFT code then relaxed all but the semiconductor's middle in r²SCAN (PAW, 480 eV). A barrier joins r²SCAN's Fermi level to the bulk's HSE06 band edges through the electrostatic potential in that middle, with spin–orbit coupling in the valence edge. It and the interface energy are means of the cell's two interfaces. The interface energy is against the bulk semiconductor and the strained contact, whose strain energy is the learned potential's, at the chemical potentials given, which are in the middle of any range that is left free, and against the pure element for any added atoms. That with no reservoir has each cell at the potentials that favour it least, of those that the two crystals allow. A relaxation has settled once its forces are under 0.12 eV/Å and the next step promises under 0.03 eV, or once they are under 0.35 eV/Å and two steps have gained under 0.03 eV.", "check_against_measurements": {"summary": "This method failed its comparison with measurements on such contacts. Against published hole barriers of 38 contacts on bare or terminated diamond, it was 0.62 eV off (root mean square), and 0.31 eV too high on average. The difference between two contacts or terminations was 0.66 eV off, which ties with the 0.67 eV of predicting none. Compounds and interface energies are unchecked. That comparison came before terminated faces were made to keep their order, and a rerun of most of those cases was no better. The calculated gap is 5.30 eV, against a measured 5.47 (as quoted by Baumann and Nemanich, Journal of Applied Physics 83, 2072, 1998). So these values are this method's, and aren't known to be a real contact's.", "properties": {}}, "notes": ["every interface is clean and at 0 K; the search lets the outer 3 to 4 Å of each crystal mix, which for a reactive metal can take up most or all of the contact, as that may be only 11 Å thick", "the search is short and can miss the lowest arrangement, and the barriers have no image lowering or band bending", "the k-mesh is shifted to leave out the zone's centre, so states at a band's very edge aren't sampled; a negative barrier means that the Fermi level lies in the band, and its size is rough", "VASP supplied the band edges' small steps from the k-mesh to the true extrema, and the spin–orbit shift", "each face has one terminating atom for each of its outer atoms, and the search favoured arrangements that keep that layer on it under the contact"], "caution": "Some of these results are doubtful; see the notes after them.", "electron_barrier_eV": 4.74, "hole_barrier_eV": 0.56, "hse06_band_gap_eV": 5.3, "interface_energy_J_per_m2": 1.82, "interface_energy_with_no_reservoir_J_per_m2": 1.9, "values_are": "means over the cells", "cells_without_a_result": 0, "barrier_standard_error_eV": 0.1, "barrier_standard_error_is": "from the 0.14 eV by which such a contact's cells usually scatter", "chemical_potentials_against_the_elements_eV": {"C": 0.0, "Mo": -0.13, "Ga": -0.38}, "cells": [{"contact_face": "(111)", "contact_strains_percent": [-4.6, -4.6], "area_angstrom2": 38.4, "formula": "C154H14Ga9Mo24", "electron_barrier_eV": 4.73, "hole_barrier_eV": 0.57, "interface_energy_J_per_m2": 1.82, "k_mesh": [6, 6, 1], "largest_force_eV_per_angstrom": 0.181, "relaxation_settled": true, "thickest_mixed_layer_angstrom": 0.0, "contact_atoms": 33, "contact_atoms_over_3.6_angstrom_from_the_semiconductors": 33, "structure_from_the_learned_potential": {"lattice_angstrom": [[-1.259, 6.541, 0.0], [-5.035, -4.361, 0.0], [-2.506, -1.477, 40.14]], "species": ["Ga", "Mo", "Mo", "Mo", "Ga", "Mo", "Mo", "Mo", "Ga", "H", "H", "H", "H", "H", "H", "H", "C", "C", "C", "C", "C", "C", "C", "C", "C", "C", "C", "C", "C", "C", "C", "C", "C", "C", "C", "C", "C", "C", "C", "C", "C", "C", "C", "C", "C", "C", "C", "C", "C", "C", "C", "C", "C", "C", "C", "C", "C", "C", "C", "C", "C", "C", "C", "C", "C", "C", "C", "C", "C", "C", "C", "C", "C", "C", "C", "C", "C", "C", "C", "C", "C", "C", "C", "C", "C", "C", "C", "C", "C", "C", "C", "C", "C", "C", "C", "C", "C", "C", "C", "C", "C", "C", "C", "C", "C", "C", "C", "C", "C", "C", "C", "C", "C", "C", "C", "C", "C", "C", "C", "C", "C", "C", "C", "C", "C", "C", "C", "C", "C", "C", "C", "C", "C", "C", "C", "C", "C", "C", "C", "C", "C", "C", "C", "C", "C", "C", "C", "C", "C", "C", "C", "C", "C", "C", "C", "C", "C", "C", "C", "C", "C", "C", "C", "C", "C", "C", "C", "C", "C", "C", "H", "H", "H", "H", "H", "H", "H", "Ga", "Mo", "Mo", "Mo", "Ga", "Mo", "Mo", "Mo", "Ga", "Mo", "Mo", "Mo", "Ga", "Mo", "Mo", "Mo", "Ga", "Mo", "Mo", "Mo", "Ga", "Mo", "Mo", "Mo"], "cartesian_positions_angstrom": [[-2.53, -1.445, -17.158], [-1.652, 3.794, -16.31], [-4.726, -2.647, -16.317], [-2.467, 1.058, -16.316], [-5.047, 1.458, -15.654], [-3.982, -0.808, -14.93], [-3.614, 3.51, -14.928], [-1.242, -0.496, -14.932], [-1.267, 2.194, -14.131], [-3.772, 2.187, -11.609], [-3.781, -2.169, -11.611], [-0.0, 0.002, -11.604], [-5.034, -0.003, -11.605], [-2.502, 0.004, -11.608], [-2.522, 4.347, -11.605], [-1.252, 2.182, -11.602], [-3.777, 2.182, -10.507], [-3.776, -2.179, -10.508], [-6.293, 2.18, -10.502], [-5.033, 0.002, -10.504], [-2.513, 0.005, -10.504], [-2.518, 4.356, -10.502], [-1.257, 2.18, -10.497], [-3.773, 0.728, -10.016], [-1.259, 5.086, -10.018], [-5.035, 2.909, -10.019], [-2.516, -1.451, -10.025], [-5.033, -1.452, -10.018], [-2.518, 2.903, -10.014], [-1.255, 0.727, -10.011], [-3.775, 0.73, -8.469], [-5.035, 2.905, -8.472], [-1.258, 5.086, -8.471], [-5.036, -1.453, -8.473], [-2.517, 2.906, -8.469], [-1.258, 0.724, -8.466], [-2.52, -1.453, -8.479], [-1.259, 3.633, -7.955], [-5.034, -2.907, -7.958], [-5.036, 1.452, -7.956], [-2.516, 1.453, -7.952], [-3.777, 3.636, -7.961], [-1.261, -0.732, -7.96], [-3.778, -0.726, -7.961], [-1.258, 3.634, -6.414], [-5.034, -2.908, -6.418], [-1.261, -0.73, -6.42], [-2.519, 1.453, -6.411], [-3.777, 3.634, -6.42], [-5.039, 1.455, -6.416], [-3.778, -0.728, -6.421], [-2.519, -0.004, -5.906], [-0.005, -0.0, -5.904], [-3.779, 2.182, -5.905], [-1.257, 2.179, -5.905], [-2.519, 4.359, -5.905], [-5.034, 0.001, -5.903], [-3.776, -2.181, -5.907], [-2.52, -0.0, -4.366], [-0.0, 0.0, -4.363], [-2.516, 4.357, -4.365], [-5.036, 0.0, -4.362], [-3.778, 2.181, -4.365], [-1.258, 2.178, -4.366], [-3.776, -2.181, -4.367], [-5.036, -1.456, -3.852], [-1.26, 5.088, -3.85], [-3.776, 0.728, -3.851], [-5.036, 2.908, -3.85], [-1.261, 0.725, -3.852], [-2.517, 2.903, -3.852], [-2.516, -1.455, -3.854], [-5.036, -1.454, -2.313], [-1.259, 5.088, -2.313], [-3.777, 0.727, -2.313], [-5.036, 2.907, -2.313], [-1.259, 0.727, -2.313], [-2.518, 2.907, -2.313], [-2.518, -1.454, -2.313], [-3.777, -0.727, -1.799], [-5.036, 1.454, -1.799], [-2.518, 1.454, -1.799], [-3.777, 3.634, -1.799], [-5.036, -2.907, -1.799], [-1.259, 3.634, -1.799], [-1.259, -0.727, -1.799], [-3.777, -0.727, -0.257], [-5.036, 1.454, -0.257], [-2.518, 1.454, -0.257], [-3.777, 3.634, -0.257], [-5.036, -2.907, -0.257], [-1.259, 3.634, -0.257], [-1.259, -0.727, -0.257], [-2.518, 0.0, 0.257], [-3.777, 2.18, 0.257], [-1.259, 2.18, 0.257], [-2.518, 4.361, 0.257], [-3.777, -2.18, 0.257], [-5.036, 0.0, 0.257], [-1.259, 6.541, 0.257], [-2.518, 0.0, 1.799], [-3.777, 2.18, 1.799], [-1.259, 2.18, 1.799], [-2.518, 4.361, 1.799], [-3.777, -2.18, 1.799], [-5.036, 0.0, 1.799], [-1.259, 6.541, 1.799], [-1.259, 0.727, 2.313], [-2.518, 2.907, 2.313], [-5.036, -1.454, 2.313], [-1.259, 5.088, 2.313], [-2.518, -1.454, 2.313], [-3.777, 0.727, 2.313], [-5.036, 2.907, 2.313], [-1.259, 0.727, 3.852], [-2.516, 2.907, 3.851], [-5.034, -1.456, 3.851], [-1.258, 5.088, 3.851], [-2.517, -1.455, 3.851], [-3.777, 0.726, 3.852], [-5.036, 2.906, 3.851], [-5.035, -2.909, 4.365], [-1.258, -0.727, 4.365], [-2.518, 1.454, 4.366], [-3.776, 3.633, 4.365], [-3.776, -0.728, 4.365], [-1.256, 3.633, 4.364], [-5.035, 1.453, 4.366], [-5.036, -2.906, 5.905], [-2.517, 1.454, 5.907], [-3.776, -0.727, 5.905], [-1.257, 3.634, 5.904], [-3.774, 3.634, 5.905], [-1.259, -0.726, 5.906], [-5.036, 1.455, 5.906], [-3.777, 2.181, 6.417], [-6.295, 2.182, 6.418], [-5.035, 0.001, 6.416], [-2.518, -0.0, 6.418], [-1.258, 2.182, 6.42], [-3.775, -2.181, 6.414], [-2.516, 4.36, 6.416], [-3.778, 2.182, 7.958], [-5.036, 0.0, 7.957], [-2.518, 0.0, 7.959], [-5.035, -4.359, 7.958], [-1.26, 2.182, 7.96], [-3.777, -2.179, 7.955], [-2.515, 4.362, 7.957], [-5.035, -1.454, 8.473], [-5.036, 2.909, 8.473], [-3.777, 0.728, 8.473], [-1.26, 0.728, 8.473], [-1.258, 5.089, 8.474], [-2.517, -1.455, 8.47], [-2.519, 2.909, 8.474], [-3.776, 0.728, 10.02], [-5.034, -1.455, 10.018], [-1.261, 0.727, 10.018], [-1.26, 5.089, 10.021], [-2.52, 2.909, 10.02], [-5.038, 2.906, 10.017], [-2.519, -1.451, 10.016], [-5.037, -2.908, 10.5], [-5.036, 1.453, 10.506], [-2.518, 1.456, 10.504], [-1.258, 3.634, 10.5], [-3.78, 3.636, 10.498], [-1.261, -0.726, 10.503], [-3.778, -0.726, 10.504], [-5.036, -2.91, 11.605], [-5.035, 1.456, 11.609], [-1.249, 3.628, 11.601], [-3.789, 3.628, 11.599], [-2.513, 1.456, 11.608], [-1.259, -0.714, 11.605], [-3.781, -0.727, 11.608], [-5.039, -2.919, 14.149], [-3.948, 2.292, 14.941], [-2.308, 0.068, 14.944], [-5.07, -0.234, 14.945], [-2.521, 4.346, 15.664], [-3.836, -1.787, 16.324], [-5.912, 2.015, 16.327], [-1.582, 1.912, 16.329], [-3.777, 0.712, 17.17], [-0.964, 3.8, 17.845], [-3.768, 3.275, 17.847], [-1.562, -0.576, 17.846], [-5.035, -2.921, 18.59], [-5.354, 1.252, 19.324], [-2.521, 1.808, 19.325], [-3.457, -0.924, 19.325], [-2.518, 4.346, 20.076], [-4.718, 3.079, 20.827], [-1.256, 0.342, 20.828], [-5.358, -1.287, 20.828], [-3.777, 0.713, 21.563], [-2.812, -1.648, 22.306], [-1.268, 5.415, 22.308], [-2.218, 2.728, 22.307]]}, "structure_relaxed_in_r2scan": {"lattice_angstrom": [[-1.259, 6.541, 0.0], [-5.035, -4.361, 0.0], [-2.502, -1.456, 40.24]], "species": ["Ga", "Mo", "Mo", "Mo", "Ga", "Mo", "Mo", "Mo", "Ga", "H", "H", "H", "H", "H", "H", "H", "C", "C", "C", "C", "C", "C", "C", "C", "C", "C", "C", "C", "C", "C", "C", "C", "C", "C", "C", "C", "C", "C", "C", "C", "C", "C", "C", "C", "C", "C", "C", "C", "C", "C", "C", "C", "C", "C", "C", "C", "C", "C", "C", "C", "C", "C", "C", "C", "C", "C", "C", "C", "C", "C", "C", "C", "C", "C", "C", "C", "C", "C", "C", "C", "C", "C", "C", "C", "C", "C", "C", "C", "C", "C", "C", "C", "C", "C", "C", "C", "C", "C", "C", "C", "C", "C", "C", "C", "C", "C", "C", "C", "C", "C", "C", "C", "C", "C", "C", "C", "C", "C", "C", "C", "C", "C", "C", "C", "C", "C", "C", "C", "C", "C", "C", "C", "C", "C", "C", "C", "C", "C", "C", "C", "C", "C", "C", "C", "C", "C", "C", "C", "C", "C", "C", "C", "C", "C", "C", "C", "C", "C", "C", "C", "C", "C", "C", "C", "C", "C", "C", "C", "C", "C", "H", "H", "H", "H", "H", "H", "H", "Ga", "Mo", "Mo", "Mo", "Ga", "Mo", "Mo", "Mo", "Ga", "Mo", "Mo", "Mo", "Ga", "Mo", "Mo", "Mo", "Ga", "Mo", "Mo", "Mo", "Ga", "Mo", "Mo", "Mo"], "cartesian_positions_angstrom": [[-2.538, -1.448, -17.188], [-1.679, 3.76, -16.398], [-4.746, -2.649, -16.391], [-2.467, 1.018, -16.383], [-4.984, 1.463, -15.653], [-4.08, -0.913, -14.902], [-3.648, 3.656, -14.917], [-1.172, -0.462, -15.001], [-1.345, 2.172, -14.244], [-3.772, 2.191, -11.61], [-3.776, -2.17, -11.62], [-0.006, 0.005, -11.619], [-5.034, -0.001, -11.612], [-2.51, 0.004, -11.62], [-2.515, 4.361, -11.621], [-1.248, 2.188, -11.612], [-3.775, 2.183, -10.506], [-3.778, -2.178, -10.514], [-6.296, 2.181, -10.514], [-5.036, 0.0, -10.508], [-2.516, 0.004, -10.516], [-2.517, 4.363, -10.516], [-1.259, 2.182, -10.509], [-3.776, 0.726, -10.026], [-1.259, 5.089, -10.028], [-5.039, 2.909, -10.025], [-2.517, -1.452, -10.03], [-5.036, -1.452, -10.023], [-2.516, 2.911, -10.025], [-1.258, 0.729, -10.024], [-3.778, 0.729, -8.478], [-5.034, 2.91, -8.475], [-1.258, 5.089, -8.478], [-5.034, -1.451, -8.474], [-2.52, 2.908, -8.478], [-1.258, 0.726, -8.478], [-2.518, -1.452, -8.48], [-1.261, 3.634, -7.967], [-5.036, -2.906, -7.966], [-5.036, 1.455, -7.964], [-2.516, 1.454, -7.965], [-3.776, 3.637, -7.964], [-1.259, -0.726, -7.966], [-3.775, -0.724, -7.965], [-1.258, 3.635, -6.423], [-5.036, -2.906, -6.424], [-1.259, -0.725, -6.422], [-2.518, 1.455, -6.421], [-3.777, 3.635, -6.42], [-5.035, 1.455, -6.42], [-3.777, -0.724, -6.423], [-2.518, 0.0, -5.909], [-0.0, 0.001, -5.909], [-3.777, 2.182, -5.908], [-1.258, 2.182, -5.909], [-2.517, 4.362, -5.91], [-5.035, 0.0, -5.909], [-3.777, -2.178, -5.91], [-2.518, 0.001, -4.366], [-0.0, -0.0, -4.367], [-2.52, 4.362, -4.367], [-5.036, 0.0, -4.367], [-3.778, 2.181, -4.365], [-1.26, 2.181, -4.368], [-3.776, -2.18, -4.366], [-5.038, -1.455, -3.853], [-1.26, 5.087, -3.852], [-3.777, 0.727, -3.853], [-5.037, 2.907, -3.852], [-1.259, 0.728, -3.854], [-2.517, 2.908, -3.854], [-2.518, -1.452, -3.853], [-5.036, -1.454, -2.313], [-1.259, 5.088, -2.313], [-3.777, 0.727, -2.313], [-5.036, 2.907, -2.313], [-1.259, 0.727, -2.313], [-2.518, 2.907, -2.313], [-2.518, -1.454, -2.313], [-3.777, -0.727, -1.799], [-5.036, 1.454, -1.799], [-2.518, 1.454, -1.799], [-3.777, 3.634, -1.799], [-5.036, -2.907, -1.799], [-1.259, 3.634, -1.799], [-1.259, -0.727, -1.799], [-3.777, -0.727, -0.257], [-5.036, 1.454, -0.257], [-2.518, 1.454, -0.257], [-3.777, 3.634, -0.257], [-5.036, -2.907, -0.257], [-1.259, 3.634, -0.257], [-1.259, -0.727, -0.257], [-2.518, 0.0, 0.257], [-3.777, 2.18, 0.257], [-1.259, 2.18, 0.257], [-2.518, 4.361, 0.257], [-3.777, -2.18, 0.257], [-5.036, 0.0, 0.257], [-1.259, 6.541, 0.257], [-2.518, 0.0, 1.799], [-3.777, 2.18, 1.799], [-1.259, 2.18, 1.799], [-2.518, 4.361, 1.799], [-3.777, -2.18, 1.799], [-5.036, 0.0, 1.799], [-1.259, 6.541, 1.799], [-1.259, 0.727, 2.313], [-2.518, 2.907, 2.313], [-5.036, -1.454, 2.313], [-1.259, 5.088, 2.313], [-2.518, -1.454, 2.313], [-3.777, 0.727, 2.313], [-5.036, 2.907, 2.313], [-1.258, 0.729, 3.854], [-2.518, 2.909, 3.852], [-5.036, -1.453, 3.854], [-1.259, 5.089, 3.853], [-2.519, -1.453, 3.852], [-3.777, 0.729, 3.854], [-5.036, 2.908, 3.853], [-5.035, -2.905, 4.366], [-1.26, -0.726, 4.366], [-2.518, 1.455, 4.366], [-3.777, 3.635, 4.368], [-3.777, -0.725, 4.366], [-1.259, 3.635, 4.366], [-5.036, 1.455, 4.366], [-5.036, -2.905, 5.91], [-2.519, 1.455, 5.909], [-3.779, -0.724, 5.909], [-1.261, 3.637, 5.91], [-3.777, 3.637, 5.911], [-1.261, -0.725, 5.909], [-5.037, 1.456, 5.91], [-3.777, 2.183, 6.421], [-6.297, 2.183, 6.423], [-5.038, 0.003, 6.423], [-2.519, 0.001, 6.422], [-1.259, 2.182, 6.423], [-3.778, -2.178, 6.424], [-2.519, 4.364, 6.422], [-3.775, 2.18, 7.963], [-5.035, 0.002, 7.965], [-2.519, -0.0, 7.964], [-5.034, -4.359, 7.966], [-1.258, 2.18, 7.966], [-3.777, -2.18, 7.966], [-2.518, 4.361, 7.964], [-5.036, -1.45, 8.477], [-5.032, 2.906, 8.477], [-3.777, 0.727, 8.479], [-1.261, 0.725, 8.477], [-1.258, 5.088, 8.477], [-2.516, -1.453, 8.478], [-2.517, 2.907, 8.478], [-3.774, 0.724, 10.028], [-5.033, -1.455, 10.023], [-1.255, 0.725, 10.022], [-1.258, 5.087, 10.026], [-2.515, 2.907, 10.025], [-5.033, 2.905, 10.022], [-2.516, -1.456, 10.026], [-5.032, -2.909, 10.506], [-5.033, 1.453, 10.514], [-2.514, 1.453, 10.512], [-1.255, 3.632, 10.513], [-3.776, 3.631, 10.511], [-1.258, -0.727, 10.509], [-3.774, -0.73, 10.515], [-5.035, -2.912, 11.608], [-5.034, 1.45, 11.62], [-1.252, 3.624, 11.618], [-3.78, 3.628, 11.614], [-2.511, 1.45, 11.617], [-1.256, -0.73, 11.612], [-3.774, -0.725, 11.619], [-4.959, -2.912, 14.234], [-3.914, 2.144, 14.906], [-2.212, 0.159, 14.899], [-5.138, -0.271, 14.992], [-2.578, 4.33, 15.666], [-3.836, -1.76, 16.372], [-5.885, 2.037, 16.386], [-1.559, 1.906, 16.379], [-3.766, 0.705, 17.178], [-0.987, 3.818, 17.893], [-3.765, 3.272, 17.892], [-1.537, -0.567, 17.862], [-5.037, -2.908, 18.63], [-5.338, 1.26, 19.356], [-2.525, 1.803, 19.359], [-3.466, -0.928, 19.353], [-2.515, 4.351, 20.114], [-4.726, 3.082, 20.876], [-1.245, 0.358, 20.87], [-5.342, -1.274, 20.878], [-3.769, 0.709, 21.598], [-2.782, -1.655, 22.335], [-1.267, 5.429, 22.338], [-2.235, 2.729, 22.369]]}}, {"contact_face": "(111)", "contact_strains_percent": [-4.6, -4.6], "area_angstrom2": 38.4, "formula": "C140H14Ga9Mo24", "electron_barrier_eV": 4.74, "hole_barrier_eV": 0.55, "interface_energy_J_per_m2": 1.82, "k_mesh": [6, 6, 1], "largest_force_eV_per_angstrom": 0.251, "relaxation_settled": true, "thickest_mixed_layer_angstrom": 0.0, "contact_atoms": 33, "contact_atoms_over_3.6_angstrom_from_the_semiconductors": 33, "structure_from_the_learned_potential": {"lattice_angstrom": [[-1.259, 6.541, 0.0], [-5.035, -4.361, 0.0], [1.258, -0.758, 38.065]], "species": ["Ga", "Mo", "Mo", "Mo", "Ga", "Mo", "Mo", "Mo", "Ga", "H", "H", "H", "H", "H", "H", "H", "C", "C", "C", "C", "C", "C", "C", "C", "C", "C", "C", "C", "C", "C", "C", "C", "C", "C", "C", "C", "C", "C", "C", "C", "C", "C", "C", "C", "C", "C", "C", "C", "C", "C", "C", "C", "C", "C", "C", "C", "C", "C", "C", "C", "C", "C", "C", "C", "C", "C", "C", "C", "C", "C", "C", "C", "C", "C", "C", "C", "C", "C", "C", "C", "C", "C", "C", "C", "C", "C", "C", "C", "C", "C", "C", "C", "C", "C", "C", "C", "C", "C", "C", "C", "C", "C", "C", "C", "C", "C", "C", "C", "C", "C", "C", "C", "C", "C", "C", "C", "C", "C", "C", "C", "C", "C", "C", "C", "C", "C", "C", "C", "C", "C", "C", "C", "C", "C", "C", "C", "C", "C", "C", "C", "C", "C", "C", "C", "C", "C", "C", "C", "C", "C", "C", "C", "C", "C", "C", "C", "H", "H", "H", "H", "H", "H", "H", "Ga", "Mo", "Mo", "Mo", "Ga", "Mo", "Mo", "Mo", "Ga", "Mo", "Mo", "Mo", "Ga", "Mo", "Mo", "Mo", "Ga", "Mo", "Mo", "Mo", "Ga", "Mo", "Mo", "Mo"], "cartesian_positions_angstrom": [[-2.51, 1.466, -17.15], [-4.648, 2.769, -16.31], [-5.348, -1.694, -16.305], [-2.572, -1.035, -16.302], [-1.254, 5.102, -15.644], [-3.799, 0.522, -14.924], [-1.048, 0.829, -14.918], [-2.682, 3.049, -14.924], [-3.768, -2.172, -14.125], [-1.261, 2.18, -11.608], [-2.531, -0.004, -11.608], [-5.04, -4.349, -11.604], [-5.029, -0.008, -11.605], [-3.785, -2.184, -11.604], [-3.781, 2.184, -11.606], [-2.537, 4.354, -11.602], [-1.266, 2.179, -10.504], [-6.3, 2.179, -10.502], [-5.04, -0.002, -10.502], [-2.525, -0.002, -10.504], [-2.526, 4.358, -10.5], [-3.783, 2.179, -10.502], [-3.784, -2.185, -10.499], [-2.524, 2.905, -10.018], [-2.526, -1.456, -10.019], [-1.265, 0.725, -10.019], [-1.265, 5.085, -10.02], [-3.782, 0.726, -10.02], [-5.042, 2.904, -10.017], [-5.042, -1.457, -10.019], [-2.52, 2.905, -8.475], [-1.262, 0.726, -8.476], [-2.521, -1.453, -8.476], [-3.783, 0.73, -8.476], [-5.04, 2.906, -8.474], [-1.261, 5.085, -8.475], [-5.04, -1.455, -8.476], [-1.262, 3.632, -7.956], [-3.782, -0.725, -7.96], [-1.261, -0.729, -7.957], [-5.04, -2.908, -7.958], [-5.041, 1.454, -7.957], [-2.523, 1.451, -7.958], [-3.78, 3.633, -7.958], [-1.265, 3.632, -6.414], [-3.784, -0.73, -6.416], [-5.043, -2.909, -6.416], [-5.044, 1.449, -6.416], [-1.264, -0.731, -6.417], [-2.523, 1.45, -6.417], [-3.783, 3.63, -6.414], [-6.302, 2.178, -5.908], [-1.266, 2.178, -5.908], [-2.523, -0.004, -5.906], [-3.785, -2.184, -5.907], [-2.524, 4.358, -5.903], [-5.042, -0.003, -5.906], [-3.784, 2.174, -5.906], [-3.78, 2.177, -4.366], [-2.524, -0.003, -4.365], [-3.78, -2.182, -4.368], [-0.001, -0.003, -4.367], [-5.039, -0.004, -4.367], [-2.525, 4.358, -4.363], [-1.264, 2.179, -4.369], [-5.04, -1.457, -3.853], [-1.263, 5.083, -3.853], [-3.783, 0.724, -3.853], [-5.038, 2.906, -3.854], [-1.262, 0.724, -3.855], [-2.523, 2.904, -3.853], [-2.524, -1.455, -3.85], [-5.036, -1.454, -2.313], [-1.259, 5.088, -2.313], [-3.777, 0.727, -2.313], [-5.036, 2.907, -2.313], [-1.259, 0.727, -2.313], [-2.518, 2.907, -2.313], [-2.518, -1.454, -2.313], [-3.777, -0.727, -1.799], [-5.036, 1.454, -1.799], [-2.518, 1.454, -1.799], [-3.777, 3.634, -1.799], [-5.036, -2.907, -1.799], [-1.259, 3.634, -1.799], [-1.259, -0.727, -1.799], [-3.777, -0.727, -0.257], [-5.036, 1.454, -0.257], [-2.518, 1.454, -0.257], [-3.777, 3.634, -0.257], [-5.036, -2.907, -0.257], [-1.259, 3.634, -0.257], [-1.259, -0.727, -0.257], [-2.518, 0.0, 0.257], [-3.777, 2.18, 0.257], [-1.259, 2.18, 0.257], [-2.518, 4.361, 0.257], [-3.777, -2.18, 0.257], [-5.036, 0.0, 0.257], [-1.259, 6.541, 0.257], [-2.518, 0.0, 1.799], [-3.777, 2.18, 1.799], [-1.259, 2.18, 1.799], [-2.518, 4.361, 1.799], [-3.777, -2.18, 1.799], [-5.036, 0.0, 1.799], [-1.259, 6.541, 1.799], [-1.259, 0.727, 2.313], [-2.518, 2.907, 2.313], [-5.036, -1.454, 2.313], [-1.259, 5.088, 2.313], [-2.518, -1.454, 2.313], [-3.777, 0.727, 2.313], [-5.036, 2.907, 2.313], [-1.26, 0.721, 3.855], [-2.518, 2.901, 3.85], [-5.035, -1.459, 3.855], [-1.263, 5.083, 3.855], [-2.519, -1.455, 3.854], [-3.777, 0.723, 3.856], [-5.038, 2.903, 3.852], [-1.26, 3.629, 4.364], [-5.036, -2.912, 4.365], [-3.778, -0.731, 4.368], [-3.777, 3.629, 4.361], [-2.517, 1.45, 4.363], [-1.261, -0.73, 4.365], [-5.038, 1.45, 4.364], [-5.036, -2.91, 5.906], [-2.518, 1.45, 5.904], [-1.262, -0.727, 5.906], [-3.777, 3.634, 5.904], [-3.778, -0.728, 5.908], [-1.256, 3.633, 5.906], [-5.036, 1.449, 5.906], [-2.52, -0.001, 6.422], [-1.26, 2.179, 6.421], [-3.776, -2.182, 6.422], [-2.517, 4.359, 6.422], [-1.259, 6.538, 6.424], [-5.034, -0.003, 6.422], [-3.776, 2.179, 6.42], [-1.26, 2.175, 7.967], [-2.519, -0.005, 7.966], [-3.778, -2.186, 7.968], [-2.521, 4.356, 7.97], [-0.002, -0.004, 7.968], [-3.777, 2.175, 7.967], [-5.037, -0.004, 7.966], [-1.262, 0.722, 8.445], [-5.036, -1.459, 8.45], [-2.518, 2.902, 8.45], [-2.52, -1.457, 8.449], [-5.037, 2.902, 8.451], [-3.777, 0.722, 8.449], [-1.261, 5.082, 8.448], [-5.035, -1.47, 9.552], [-1.259, 0.723, 9.548], [-3.764, 0.732, 9.55], [-1.272, 5.083, 9.55], [-2.518, 2.903, 9.553], [-2.518, -1.46, 9.552], [-5.038, 2.905, 9.555], [-1.253, 0.71, 12.08], [-2.48, 4.557, 12.875], [-3.595, 2.03, 12.877], [-3.976, -2.281, 12.877], [-5.027, -0.015, 13.594], [-5.964, 2.419, 14.26], [-2.449, -0.422, 14.26], [-1.633, 2.317, 14.26], [-3.769, 3.619, 15.103], [-4.725, -1.636, 15.778], [-3.778, 1.056, 15.778], [-1.545, 4.891, 15.781], [-1.252, 0.711, 16.522], [-2.832, -1.289, 17.258], [-5.026, 2.522, 17.258], [-2.192, 3.077, 17.258], [-5.027, -0.016, 18.01], [-2.191, 5.615, 18.76], [-5.033, -2.555, 18.761], [-2.828, 1.249, 18.762], [-3.77, 3.618, 19.496], [-5.331, 1.6, 20.24], [-1.244, 3.274, 20.24], [-3.478, -0.565, 20.24]]}, "structure_relaxed_in_r2scan": {"lattice_angstrom": [[-1.259, 6.541, 0.0], [-5.035, -4.361, 0.0], [1.308, -0.787, 38.181]], "species": ["Ga", "Mo", "Mo", "Mo", "Ga", "Mo", "Mo", "Mo", "Ga", "H", "H", "H", "H", "H", "H", "H", "C", "C", "C", "C", "C", "C", "C", "C", "C", "C", "C", "C", "C", "C", "C", "C", "C", "C", "C", "C", "C", "C", "C", "C", "C", "C", "C", "C", "C", "C", "C", "C", "C", "C", "C", "C", "C", "C", "C", "C", "C", "C", "C", "C", "C", "C", "C", "C", "C", "C", "C", "C", "C", "C", "C", "C", "C", "C", "C", "C", "C", "C", "C", "C", "C", "C", "C", "C", "C", "C", "C", "C", "C", "C", "C", "C", "C", "C", "C", "C", "C", "C", "C", "C", "C", "C", "C", "C", "C", "C", "C", "C", "C", "C", "C", "C", "C", "C", "C", "C", "C", "C", "C", "C", "C", "C", "C", "C", "C", "C", "C", "C", "C", "C", "C", "C", "C", "C", "C", "C", "C", "C", "C", "C", "C", "C", "C", "C", "C", "C", "C", "C", "C", "C", "C", "C", "C", "C", "C", "C", "H", "H", "H", "H", "H", "H", "H", "Ga", "Mo", "Mo", "Mo", "Ga", "Mo", "Mo", "Mo", "Ga", "Mo", "Mo", "Mo", "Ga", "Mo", "Mo", "Mo", "Ga", "Mo", "Mo", "Mo", "Ga", "Mo", "Mo", "Mo"], "cartesian_positions_angstrom": [[-2.54, 1.48, -17.225], [-4.659, 2.813, -16.435], [-5.368, -1.68, -16.423], [-2.612, -0.983, -16.418], [-1.351, 5.112, -15.687], [-3.902, 0.502, -15.036], [-0.994, 0.94, -14.939], [-2.694, 2.927, -14.96], [-3.734, -2.142, -14.279], [-1.256, 2.177, -11.62], [-2.519, 0.002, -11.622], [-5.037, -4.354, -11.62], [-5.036, -0.0, -11.623], [-3.78, -2.176, -11.609], [-3.777, 2.186, -11.622], [-2.523, 4.36, -11.621], [-1.258, 2.179, -10.515], [-6.296, 2.183, -10.516], [-5.034, 0.004, -10.519], [-2.52, -0.001, -10.518], [-2.519, 4.36, -10.516], [-3.779, 2.184, -10.517], [-3.776, -2.175, -10.507], [-2.517, 2.906, -10.03], [-2.515, -1.452, -10.024], [-1.262, 0.726, -10.03], [-1.26, 5.089, -10.034], [-3.776, 0.73, -10.031], [-5.038, 2.911, -10.031], [-5.037, -1.448, -10.029], [-2.517, 2.909, -8.479], [-1.255, 0.728, -8.479], [-2.515, -1.453, -8.478], [-3.778, 0.731, -8.483], [-5.037, 2.911, -8.482], [-1.256, 5.093, -8.485], [-5.034, -1.445, -8.48], [-1.259, 3.64, -7.968], [-3.772, -0.722, -7.967], [-1.256, -0.726, -7.966], [-5.034, -2.899, -7.965], [-5.034, 1.459, -7.967], [-2.517, 1.453, -7.968], [-3.776, 3.634, -7.967], [-1.26, 3.635, -6.424], [-3.774, -0.727, -6.422], [-5.036, -2.904, -6.422], [-5.034, 1.453, -6.423], [-1.256, -0.724, -6.422], [-2.513, 1.455, -6.424], [-3.777, 3.634, -6.424], [-6.291, 2.184, -5.91], [-1.257, 2.183, -5.91], [-2.516, 0.002, -5.91], [-3.776, -2.18, -5.908], [-2.519, 4.362, -5.91], [-5.034, -0.001, -5.91], [-3.774, 2.179, -5.911], [-3.776, 2.176, -4.369], [-2.516, -0.0, -4.369], [-3.775, -2.182, -4.368], [0.003, -0.003, -4.369], [-5.038, -0.001, -4.369], [-2.518, 4.361, -4.368], [-1.26, 2.18, -4.371], [-5.035, -1.455, -3.856], [-1.26, 5.086, -3.854], [-3.777, 0.722, -3.855], [-5.034, 2.906, -3.855], [-1.256, 0.726, -3.857], [-2.518, 2.906, -3.856], [-2.517, -1.454, -3.854], [-5.036, -1.454, -2.313], [-1.259, 5.088, -2.313], [-3.777, 0.727, -2.313], [-5.036, 2.907, -2.313], [-1.259, 0.727, -2.313], [-2.518, 2.907, -2.313], [-2.518, -1.454, -2.313], [-3.777, -0.727, -1.799], [-5.036, 1.454, -1.799], [-2.518, 1.454, -1.799], [-3.777, 3.634, -1.799], [-5.036, -2.907, -1.799], [-1.259, 3.634, -1.799], [-1.259, -0.727, -1.799], [-3.777, -0.727, -0.257], [-5.036, 1.454, -0.257], [-2.518, 1.454, -0.257], [-3.777, 3.634, -0.257], [-5.036, -2.907, -0.257], [-1.259, 3.634, -0.257], [-1.259, -0.727, -0.257], [-2.518, 0.0, 0.257], [-3.777, 2.18, 0.257], [-1.259, 2.18, 0.257], [-2.518, 4.361, 0.257], [-3.777, -2.18, 0.257], [-5.036, 0.0, 0.257], [-1.259, 6.541, 0.257], [-2.518, 0.0, 1.799], [-3.777, 2.18, 1.799], [-1.259, 2.18, 1.799], [-2.518, 4.361, 1.799], [-3.777, -2.18, 1.799], [-5.036, 0.0, 1.799], [-1.259, 6.541, 1.799], [-1.259, 0.727, 2.313], [-2.518, 2.907, 2.313], [-5.036, -1.454, 2.313], [-1.259, 5.088, 2.313], [-2.518, -1.454, 2.313], [-3.777, 0.727, 2.313], [-5.036, 2.907, 2.313], [-1.257, 0.727, 3.854], [-2.514, 2.909, 3.854], [-5.032, -1.452, 3.855], [-1.256, 5.088, 3.855], [-2.516, -1.454, 3.854], [-3.775, 0.728, 3.855], [-5.032, 2.907, 3.855], [-1.256, 3.635, 4.369], [-5.034, -2.907, 4.364], [-3.773, -0.725, 4.368], [-3.774, 3.634, 4.367], [-2.515, 1.455, 4.366], [-1.257, -0.726, 4.366], [-5.033, 1.454, 4.369], [-5.032, -2.905, 5.907], [-2.514, 1.455, 5.91], [-1.255, -0.727, 5.909], [-3.774, 3.634, 5.911], [-3.77, -0.725, 5.91], [-1.255, 3.634, 5.911], [-5.034, 1.454, 5.912], [-2.512, 0.002, 6.424], [-1.254, 2.181, 6.424], [-3.774, -2.179, 6.424], [-2.513, 4.36, 6.424], [-1.256, 6.544, 6.423], [-5.031, -0.001, 6.424], [-3.774, 2.18, 6.425], [-1.252, 2.182, 7.973], [-2.51, 0.001, 7.971], [-3.771, -2.178, 7.974], [-2.511, 4.362, 7.974], [0.007, 0.002, 7.972], [-3.77, 2.182, 7.976], [-5.03, 0.001, 7.975], [-1.252, 0.728, 8.452], [-5.028, -1.452, 8.458], [-2.511, 2.908, 8.457], [-2.511, -1.453, 8.457], [-5.029, 2.909, 8.457], [-3.77, 0.727, 8.455], [-1.252, 5.09, 8.458], [-5.03, -1.452, 9.563], [-1.249, 0.729, 9.554], [-3.769, 0.725, 9.561], [-1.252, 5.094, 9.563], [-2.511, 2.907, 9.562], [-2.51, -1.453, 9.561], [-5.028, 2.909, 9.562], [-1.32, 0.71, 12.145], [-2.418, 4.61, 12.896], [-3.596, 2.185, 12.823], [-4.054, -2.384, 12.795], [-4.953, -0.006, 13.501], [-5.974, 2.426, 14.281], [-2.436, -0.451, 14.281], [-1.646, 2.295, 14.3], [-3.767, 3.626, 15.086], [-4.737, -1.642, 15.766], [-3.769, 1.058, 15.798], [-1.506, 4.879, 15.801], [-1.235, 0.697, 16.538], [-2.809, -1.284, 17.255], [-5.005, 2.528, 17.265], [-2.191, 3.073, 17.26], [-5.017, -0.02, 18.021], [-2.19, 5.605, 18.783], [-5.029, -2.568, 18.775], [-2.807, 1.249, 18.779], [-3.763, 3.623, 19.504], [-5.298, 1.602, 20.273], [-1.231, 3.263, 20.242], [-3.492, -0.556, 20.24]]}}], "notes_on_the_results": {"notes": ["at hole barriers under 0.59 eV the Fermi level is inside r²SCAN's own valence band, whose holes may hold the barrier up", "the search could add or remove atoms at the chemical potentials given, as if from a reservoir, and the interface energy includes what that gained; had the two crystals been their only source, with pure elements left over, the same cells would give 1.90 J/m², or less if those elements reacted in turn"]}, "run_times": ["structure search with the learned potential PET-MAD, 2 runs (187 to 201 atoms): 2,175 to 2,208 s each on 16 vCPUs (AMD EPYC, Intel Xeon).", "r²SCAN relaxation in our DFT code, 2 runs (187 to 201 atoms): 529 to 584 s each on 16 vCPUs (AMD EPYC, Intel Xeon).", "r²SCAN single point in our DFT code, 2 runs (187 to 201 atoms): 839 to 1,227 s each on 16 vCPUs (AMD EPYC)."]}